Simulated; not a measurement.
{"formula": "La2ZnNiO6", "space_group": "C2/m", "property": "large polarons", "method": {"name": "r²SCAN+U (U = 2.4 eV on Ni), by Fröhlich's model and Feynman's solution of it, from the band masses, the Born charges and the vibrations at Γ", "program": "dft", "known_error": "In our tests on six simple semiconductors and halides, the electrons' coupling lay within 20% of the value that follows from measurements in five (listed by Devreese, arXiv:cond-mat/0004497) and was half of it in CuCl (whose measured phonon we took from memory), and holes, edges of d or f bands and compounds of Pb, Bi or Po weren't tested."}, "notes": ["Masses are in electron masses, at the polar phonons' energy from each band edge, and α is the Fröhlich coupling. The model leaves out short-range forces, which can trap a carrier whatever its α.", "Here k is in the reciprocal vectors of the cell that is given.", "The remaining notes are on the crystal's structure and ground state.", "In a compound of low-spin Fe, Co or Ni without moments, the gap in r²SCAN+U can be too wide as well as too narrow."], "caution": "Some of these results are doubtful; see the notes after them.", "values": {"electron_frohlich_coupling": 1.4, "electron_polaron_binding_meV": 70, "electron_polaron_mass_m_e": 1.2, "hole_frohlich_coupling": 1.72, "hole_polaron_binding_meV": 86, "hole_polaron_mass_m_e": 1.9, "mean_longitudinal_polar_phonon_meV": 49}, "structure": {"cell": {"a": 9.423, "b": 5.426, "c": 5.522, "beta": 125.44}, "sites": [["La", "4i", 0.2491, 0, 0.7453], ["Zn", "2a", 0, 0, 0], ["Ni", "2d", 0, 0.5, 0.5], ["O", "4i", 0.2601, 0, 0.1945], ["O", "8j", 0.0357, 0.2581, 0.2974]], "relaxed_in": "r²SCAN+U (U = 2.4 eV on Ni)", "starting_structure": "a calculated one from the Alexandria database"}, "ground_state": {"method": "r²SCAN+U", "program": "dft", "energy_above_hull_meV_per_atom": 2, "magnetic_order": "none"}, "notes_on_the_results": {"notes": ["ε∞ is 8.05 and ε₀ is 25.5, and 1/ε∞ − 1/ε₀, as a mean over directions, is 0.0848. The longitudinal polar modes that screen most lie between 23 and 81 meV. One mean stands for them only roughly.", "Electrons, at the zone-boundary point k = (1, 0, 0): the conductivity mass is 0.92, and α uses ⟨√m⟩² = 0.94. Summed over the polar modes, α is 1.40, and with a mean phonon of 49 meV the length √(ħ/2mω) is 9.1 Å. The polaron is bound by 69.8 meV, and its mass is 1.2. Another valley at the zone-boundary point k = (0.5, 0.5, −0.5), 0.14 eV further from the gap, is left out.", "Holes, at a point near k = (0.35, 0, −0.46): the conductivity mass is 1.2, and α uses ⟨√m⟩² = 1.4. Summed over the polar modes, α is 1.72, and with a mean phonon of 49 meV the length √(ħ/2mω) is 7.4 Å. The polaron is bound by 86.4 meV, and its mass is 1.9. With the band's anisotropy, the coupling adds to the polaron's mass, to first order, as α = 2.34 would in a round band. By direction and band, the masses run from about 0.61 to 21 or more, so one mass stands for them only roughly. The band is no ellipsoid, and by a rough estimate its warping could change the polaron's mass by a tenth to a fifth.", "Each band within 0.12 eV of an edge is calculated out to 0.4 Å⁻¹ from it, and interpolated smoothly between the calculated directions. The conductivity mass is from the carriers' mean squared speed in those bands, by Boltzmann's weights. Their kT is set to two fifths of the phonons' energy, so that a parabolic band's current would be carried at that energy.", "For the coupling and the range of masses, a band is taken as a parabola in each direction, which understates α and the polaron's mass where it flattens further out. Where it doesn't reach the phonons' energy, the parabola is fitted where it comes nearest to that, and is rough. In the coupling, a split-off band counts by its Boltzmann factor at 300 K, or is left out if it's over 0.04 eV away and flat in some direction. A polaron's mass is the conductivity mass times the factor that Feynman's whole solution gives for the ellipsoid that best fits its band.", "With so narrow a calculated gap, ε∞ and a light band's mass can be far off, and the polarons' values with them."]}, "run_times": {"this_property": ["r²SCAN+U DFPT Γ-point phonons, permittivity and Born charges with their ground state (10 atoms, 5×5×5 k-mesh, further k-points of its own for the field's response): 1.8 min on 16 vCPUs (Intel Xeon).", "r²SCAN+U single point with band energies, 2 runs (10 atoms, 7×7×7 k-mesh): 9 s (bands at 197 k-points) and 10 s (bands at 105 k-points) on 16 vCPUs (Intel Xeon).", "r²SCAN+U single point with band energies, 6 runs (10 atoms, 7×7×7 k-mesh): from 21 s (bands at 1 k-point) to 23 s (bands at 11 k-points) on 4 vCPUs (Intel Xeon), summing to 2.2 min.", "r²SCAN+U single point with band energies, 5 runs (10 atoms, 7×7×7 k-mesh): from 23 s (bands at 11 k-points) to 58 s (bands at 197 k-points) on 4 vCPUs (Intel Xeon), summing to 3.2 min.", "Together these used 55 vCPU-minutes."]}}